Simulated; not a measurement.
{"formula": "Ba3V4O13", "space_group": "C2/c", "property": "phonon spectrum", "method": {"name": "harmonic phonons by finite displacements in r²SCAN", "program": "The DFT code for the forces and phonopy 4.13 for the interpolation, with our own scripts for the force constants and sums", "known_error": "In our tests of r²SCAN on insulators without moments, the highest optical frequency at Γ, without any longitudinal shift, was typically 1.3% from the measured one (91 crystals) and the entropy at 298 K 1.2% (62), with nine in ten within about 6 and 4%, but one soft polar mode was 30% too low."}, "notes": ["The force constants are from frozen waves at 6 distinct wavevectors, on a superlattice that is at least 17 Å across.", "The LO–TO splitting is from Born charges and ε∞ found by perturbation theory with r²SCAN.", "The optical frequencies at Γ are without the shift of the longitudinal modes.", "The sums over the modes are given whether or not the crystal survives to each temperature, and leave out anharmonicity and thermal expansion.", "An instability between the calculated wavevectors could be missed, as could a weak one to a uniform strain.", "The Debye temperature is that of a Debye spectrum with the same mean frequency, and can lie far from the usual one, which rests on the sound waves.", "The dispersion's lines are in the reciprocal axes of the conventional cell, and run from Γ up to the wave that doubles the primitive cell. A point with * is interpolated, which is least sure for the lowest branches, and can make a real mode imaginary. At ζ = 0 the longitudinal modes have their shift for that direction. Only the lowest and the highest modes are listed, and … stands for the rest.", "Wavevectors q are in the reciprocal axes of the conventional cell.", "The remaining notes are on the crystal's structure and ground state.", "In our tests on thirteen oxides of pentavalent V, the gap in r²SCAN was from 13% narrower than the measured one to 30% wider, and more often wider."], "structure": {"cell": {"a": 15.966, "b": 8.878, "c": 10.243, "beta": 111.6}, "sites": [["Ba", "4e", 0, 0.1001, 0.25], ["Ba", "8f", 0.2028, 0.1713, 0.6899], ["V", "8f", 0.0904, 0.1929, -0.0018], ["V", "8f", 0.1108, 0.4769, 0.3646], ["O", "4e", 0, 0.4228, 0.25], ["O", "8f", 0.0198, 0.1585, 0.5459], ["O", "8f", 0.1107, 0.3933, -0.0063], ["O", "8f", 0.1297, 0.096, 0.8914], ["O", "8f", 0.1438, 0.1379, 0.166], ["O", "8f", 0.162, 0.3188, 0.4357], ["O", "8f", 0.1668, 0.4517, 0.7725]], "relaxed_in": "r²SCAN", "starting_structure": "a measured one from the Crystallography Open Database"}, "values": {"has_imaginary_modes": false, "highest_frequency_cm-1": 986, "optical_frequencies_at_gamma_cm-1": [51, 53, 54, 55, 56, 64, 65, 65, 66, 70, 71, 74, 74, 76, 84, 84, 84, 84, 92, 96, 98, 99, 100, 111, 116, 117, 117, 122, 123, 127, 135, 136, 136, 143, 146, 152, 155, 155, 162, 167, 174, 175, 176, 176, 183, 188, 193, 201, 208, 232, 233, 235, 245, 246, 250, 252, 259, 262, 271, 277, 282, 286, 286, 307, 322, 327, 331, 344, 351, 352, 353, 362, 362, 362, 370, 371, 373, 379, 381, 387, 394, 397, 398, 398, 415, 488, 495, 559, 567, 583, 583, 739, 750, 803, 808, 844, 851, 851, 854, 858, 859, 870, 884, 886, 894, 907, 910, 912, 915, 915, 931, 943, 950, 952, 960, 968, 968], "highest_longitudinal_frequency_at_gamma_cm-1": 986, "frequencies_at_zone_boundary_cm-1": {"q = (0, 0, 1/2)": [23, 23, 40, 40, 48, 48, 52, 52, 63, 63, 66, 66, 68, 68, 76, 76, 80, 80, 89, 89, 92, 92, 99, 99, 102, 102, 107, 107, 117, 117, 121, 121, 135, 135, 142, 142, 144, 144, 161, 161, 163, 163, 167, 167, 172, 172, 180, 180, 195, 195, 204, 204, 234, 234, 242, 242, 251, 251, 255, 255, 268, 268, 278, 278, 281, 281, 318, 318, 329, 329, 348, 348, 353, 353, 363, 363, 368, 368, 370, 370, 380, 380, 393, 393, 395, 395, 409, 409, 491, 491, 564, 564, 583, 583, 755, 755, 807, 807, 852, 852, 853, 853, 863, 863, 883, 883, 887, 887, 909, 909, 914, 914, 937, 937, 947, 947, 964, 964, 970, 970], "q = (1, 0, 0)": [26, 36, 37, 41, 42, 55, 56, 56, 61, 62, 64, 67, 68, 70, 76, 80, 83, 85, 87, 89, 96, 96, 100, 102, 105, 105, 106, 112, 112, 116, 122, 125, 127, 129, 132, 135, 144, 145, 151, 151, 157, 170, 171, 171, 175, 177, 181, 182, 197, 197, 199, 207, 230, 237, 242, 246, 248, 252, 257, 262, 263, 269, 273, 282, 283, 283, 309, 318, 330, 331, 341, 347, 354, 354, 358, 361, 365, 366, 372, 378, 384, 385, 389, 394, 397, 399, 399, 412, 491, 496, 559, 567, 583, 586, 744, 745, 809, 814, 841, 841, 851, 855, 864, 866, 874, 884, 889, 906, 907, 911, 915, 918, 929, 938, 952, 953, 964, 966, 967, 969], "q = (1/2, 1/2, 0)": [31, 33, 42, 44, 48, 52, 54, 60, 62, 65, 67, 68, 72, 72, 77, 79, 81, 81, 87, 88, 91, 92, 97, 99, 100, 103, 107, 114, 117, 118, 123, 123, 125, 133, 135, 137, 142, 145, 146, 153, 163, 164, 169, 169, 171, 175, 179, 186, 197, 199, 204, 205, 236, 240, 241, 244, 252, 252, 252, 259, 264, 266, 278, 278, 284, 284, 310, 319, 327, 329, 343, 344, 350, 360, 362, 362, 364, 369, 374, 375, 381, 383, 390, 392, 396, 399, 403, 409, 496, 497, 563, 563, 581, 584, 743, 746, 799, 832, 839, 850, 854, 858, 868, 869, 875, 883, 889, 901, 906, 908, 916, 918, 925, 930, 952, 952, 960, 966, 967, 977], "q = (1/2, 1/2, 1/2)": [33, 41, 43, 47, 50, 50, 55, 56, 59, 61, 62, 68, 69, 73, 74, 76, 79, 82, 87, 89, 93, 95, 99, 100, 101, 106, 109, 109, 116, 116, 118, 121, 133, 133, 138, 139, 141, 143, 146, 152, 157, 166, 171, 172, 174, 180, 183, 183, 192, 196, 198, 208, 237, 238, 245, 246, 246, 249, 256, 258, 265, 266, 279, 280, 284, 284, 315, 316, 326, 331, 344, 348, 353, 353, 359, 363, 365, 370, 371, 376, 381, 382, 390, 393, 397, 400, 401, 410, 493, 495, 565, 566, 582, 582, 742, 747, 805, 821, 838, 851, 853, 855, 867, 872, 876, 884, 887, 893, 909, 911, 912, 917, 933, 938, 949, 956, 958, 965, 965, 975], "q = (1, 0, 1/2)": [36, 36, 46, 46, 49, 49, 57, 57, 61, 61, 69, 69, 72, 72, 73, 73, 80, 80, 90, 90, 97, 97, 102, 102, 103, 103, 107, 107, 118, 118, 119, 119, 125, 125, 132, 132, 146, 146, 150, 150, 167, 167, 172, 172, 176, 176, 179, 179, 194, 194, 207, 207, 234, 234, 246, 246, 248, 248, 257, 257, 266, 266, 277, 277, 284, 284, 315, 315, 328, 328, 346, 346, 352, 352, 362, 362, 364, 364, 373, 373, 383, 383, 393, 393, 398, 398, 407, 407, 493, 493, 563, 563, 584, 584, 746, 746, 809, 809, 847, 847, 851, 851, 868, 868, 875, 875, 895, 895, 911, 911, 913, 913, 937, 937, 953, 953, 960, 960, 973, 973]}, "dispersion_cm-1": {"(ζ, 0, 0)": {"ζ = 0": [0, 0, 0, 51, 53, 55, 56, 59, 65, 65, 65, 66, 70, 71, 74, 74, 76, "…", 952, 960, 968, 968, 969], "ζ = 1/2*": [15, 22, 43, 47, 49, 51, 55, 59, 63, 64, 66, 67, 69, 71, 74, "…", 953, 962, 967, 968, 969], "ζ = 1": [26, 36, 37, 41, 42, 55, 56, 56, 61, 62, 64, 67, 68, 70, 76, "…", 953, 964, 966, 967, 969]}, "(0, ζ, 0)": {"ζ = 0": [0, 0, 0, 51, 53, 54, 55, 56, 65, 65, 65, 66, 71, 74, 74, 74, 76, "…", 952, 955, 960, 968, 986], "ζ = 1/2*": [27, 35, 40, 44, 48, 48, 56, 60, 62, 65, 65, 69, 73, 73, 77, 79, "…", 956, 956, 967, 968, 975], "ζ = 1": [26, 36, 37, 41, 42, 55, 56, 56, 61, 62, 64, 67, 68, 70, 76, "…", 953, 964, 966, 967, 969]}, "(0, 0, ζ)": {"ζ = 0": [0, 0, 0, 51, 53, 55, 56, 59, 65, 65, 65, 66, 70, 71, 74, 74, 76, "…", 950, 960, 968, 968, 970], "ζ = 1/4*": [15, 17, 32, 46, 49, 50, 53, 54, 60, 63, 66, 68, 68, 70, 76, "…", 949, 962, 967, 969, 971], "ζ = 1/2": [23, 23, 40, 40, 48, 48, 52, 52, 63, 63, 66, 66, 68, 68, 76, 76, 80, 80, 89, 89, 93, 93, 99, 99, 102, 102, 107, 107, 117, 117, "…", 914, 914, 937, 937, 947, 947, 964, 964, 970, 970]}}, "density_of_states": {"bin_width_cm-1": 50, "percent_of_modes": [4, 16, 12, 10, 6, 8, 5, 12, 2, 2, 0, 3, 0, 0, 1, 0, 3, 7, 6, 5]}, "mean_frequency_cm-1": 366, "mean_frequency_by_element_cm-1": {"Ba": 90, "V": 414, "O": 414}, "debye_temperature_of_the_mean_frequency_K": 701, "widest_gap_cm-1": 153, "branch_groups": [{"branches": 52, "range_cm-1": [0, 213], "kinetic_energy_percent": {"O": 47, "Ba": 34, "V": 18}}, {"branches": 14, "range_cm-1": [230, 287], "kinetic_energy_percent": {"O": 83, "V": 16}}, {"branches": 4, "range_cm-1": [307, 332], "kinetic_energy_percent": {"O": 91}}, {"branches": 18, "range_cm-1": [341, 421], "kinetic_energy_percent": {"O": 86, "V": 14}}, {"branches": 2, "range_cm-1": [488, 498], "kinetic_energy_percent": {"O": 53, "V": 47}}, {"branches": 2, "range_cm-1": [559, 567], "kinetic_energy_percent": {"O": 53, "V": 47}}, {"branches": 2, "range_cm-1": [581, 586], "kinetic_energy_percent": {"V": 57, "O": 43}}, {"branches": 2, "range_cm-1": [739, 761], "kinetic_energy_percent": {"O": 78, "V": 22}}, {"branches": 24, "range_cm-1": [797, 986], "kinetic_energy_percent": {"O": 76, "V": 24}}], "zero_point_energy_meV_per_atom": 68.0, "vibrational_free_energy_meV_per_atom": {"50 K": 67, "100 K": 64, "200 K": 51, "298 K": 29, "600 K": -73, "1000 K": -262}, "vibrational_entropy_J_per_K_mol_atoms": {"50 K": 3.2, "100 K": 8.6, "200 K": 17.7, "298 K": 24.6, "600 K": 39.2, "1000 K": 51.2}, "isochoric_heat_capacity_J_per_K_mol_atoms": {"50 K": 5.4, "100 K": 10.3, "200 K": 15.8, "298 K": 18.8, "600 K": 22.7, "1000 K": 24.0}, "isochoric_specific_heat_at_298_K_J_per_g_K": 0.455, "mean_on_site_force_constant_N_per_m": {"Ba": 83, "V": 813, "O": 246}, "rms_displacement_along_one_axis_at_298_K_Å": {"Ba": 0.114, "V": 0.108, "O": 0.149}, "rms_displacement_along_one_axis_at_0_K_Å": {"Ba": 0.041, "V": 0.044, "O": 0.07}, "rms_displacement_by_axis_at_298_K_Å": {"Ba": {"a": 0.1, "b": 0.116, "c": 0.119}, "V": {"a": 0.104, "b": 0.102, "c": 0.113}, "O": {"a": 0.15, "b": 0.14, "c": 0.151}}}, "measured": ["Measured on Ba3V4O13 (C2/c): highest zone-centre phonon 967 cm⁻¹ (powder, nanostructure, Raman)."], "ground_state": {"method": "r²SCAN", "program": "dft", "energy_above_hull_meV_per_atom": 2, "magnetic_order": "none"}, "notes_on_the_results": {"notes": ["The zone's boundary is listed only where a wave doubles the cell. The softest mode there has 44% of its kinetic energy on Ba, 31% on O and 25% on V. O moves furthest."]}, "run_times": {"this_property": ["r²SCAN single point, 274 runs: from 16 s (40 atoms, 32 k-points) to 80 s (80 atoms, 16 k-points) on 16 vCPUs (AMD EPYC), summing to 4.0 h.", "r²SCAN DFPT permittivity and Born charges with their ground state (40 atoms, 18 k-points, further k-points of its own for the field's response): 32 s on 16 vCPUs (AMD EPYC).", "phonopy, phonon spectrum and thermal properties from given force constants (40 atoms): 16 s on 4 vCPUs (AMD EPYC).", "phonopy, phonon density of states from given force constants (40 atoms): 7 s on 4 vCPUs (AMD EPYC).", "phonopy, phonon dispersion from given force constants (40 atoms): 2 s on 4 vCPUs (AMD EPYC).", "Together these used 64 vCPU-hours."]}}